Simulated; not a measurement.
{"formula": "Mg2SnS4", "space_group": "Pnma", "property": "point defect", "of": {"defect": "Sn on S's site", "site": ["S", "8d", 0.1683, 0.5041, 0.2428]}, "method": {"name": "HSE06 supercell at one k-point, with the atoms held where r²SCAN left them after a search in PBEsol, and corrected for its size", "program": "VASP 6.6.1, with our DFT code for the band gap and the permittivities, and pydefect 0.10.1 for the correction"}, "notes": ["The remaining notes are on the crystal's structure and ground state.", "The gap in r²SCAN is typically 20 to 30% too narrow, by our tests."], "caution": "Some of these results are doubtful; see the notes after them.", "values": {"host_band_gap_eV": 3.24, "stable_charges": null, "transition_levels": [{"charges": "+4/+3", "above_valence_band_eV": 0.1, "below_conduction_band_eV": 3.14}, {"charges": "+3/+2", "above_valence_band_eV": 0.72, "below_conduction_band_eV": 2.52}, {"charges": "+2/+1", "above_valence_band_eV": 2.05, "below_conduction_band_eV": 1.19}, {"charges": "+1/0", "above_valence_band_eV": 2.08, "below_conduction_band_eV": 1.16}, {"charges": "0/-2", "above_valence_band_eV": null, "below_conduction_band_eV": null}]}, "structure": {"cell": {"a": 13.011, "b": 7.541, "c": 6.242}, "sites": [["Mg", "4a", 0, 0, 0], ["Mg", "4c", 0.2306, 0.25, 0.4987], ["Sn", "4c", 0.41, 0.25, 0.9247], ["S", "4c", 0.0752, 0.25, 0.7511], ["S", "4c", 0.4078, 0.25, 0.3036], ["S", "8d", 0.1683, 0.5041, 0.2428]], "relaxed_in": "r²SCAN", "starting_structure": "a calculated one from the Materials Project"}, "ground_state": {"method": "r²SCAN", "program": "our DFT code", "energy_above_hull_meV_per_atom": 10, "magnetic_order": "none"}, "notes_on_the_results": {"notes": ["Charges from +4 to −2 were calculated, in a supercell of 56 atoms whose images lie 9.8 Å apart. There, at one mean-value k-point, away from Γ, VASP relaxed 24 defect structures with PBEsol, and then, with r²SCAN, the best at each charge that the defect held. A relaxation stops, often at its first step in the second functional, once it is predicted to gain under 4 meV more in the first or 8 meV in the second, and that gain is counted. One that runs out of steps may have up to 50 meV left. The size correction (after Kumagai and Oba) uses a static permittivity of 9.5 to 10.8 by axis. Of three sites it is on the one that is lowest at a charge of −2, by 0.50 and 2.00 eV in PBEsol. Its other charges were started only there, and on another site its levels may differ.", "VASP then ran HSE06 on eight of the defect's structures and on the perfect cell, with the atoms held. Those are the states that were stable in r²SCAN or might become so, and the hybrid hasn't tested any other charge. The valence-band top is the perfect cell's highest level, moved by r²SCAN's step from its k-point to the true top, and the gap of 3.2 eV is HSE06's by our DFT code. These values leave out spin–orbit coupling, which hardly changes the ground state's gap.", "The study in r²SCAN has these doubts. At a charge of +1 the electron is loosely trapped. In our tests such ones came out up to 1.1 eV deeper than in HSE06, so that charge's energy and levels aren't settled. At a charge of −2, but for the move of the conduction-band bottom to HSE06's, electrons are bound hardly more deeply than in the perfect crystal, if at all, and may lie on the host. So that charge isn't counted. That charge may be the lowest in mid-gap, so the energy there isn't settled. Whether a charge more negative than 0 is stable isn't known, since that turns on an energy that this method can't give. The hybrid ran only on its structures, so a level beside a charge of −2 isn't settled here either.", "As the Fermi level rises through the gap, the defect's charge seems to go from +4 to +3, then +2, then +1, then 0, then −2. (+4/+3) lies 0.10 eV above the valence-band top and 3.14 eV below the conduction-band bottom. (+3/+2) lies 0.72 eV above the valence-band top and 2.52 eV below the conduction-band bottom. (+2/+1) lies 2.05 eV above the valence-band top and 1.19 eV below the conduction-band bottom. (+1/0) lies 2.08 eV above the valence-band top and 1.16 eV below the conduction-band bottom. (0/−2) isn't settled, and came out 2.71 eV above the valence-band top and 0.53 eV below the conduction-band bottom. It takes more than one electron at once (negative U), and there the charge −1 lies 0.20 eV higher.", "Counting from the valence-band top, the study from r²SCAN's energies, in the same gap, has (+3/+2) at 0.76 eV; (+2/+1) at 1.63 eV; (+1/0) unsettled at 2.51 eV; (0/−2) at 2.70 eV. That study's energy at a charge of +1 isn't plain r²SCAN's, whose self-interaction tends to spread a carrier. The trapped electron's energy is taken from its orbital, as calculated in the same structure without that carrier. Not all of that study's levels are settled.", "At a charge of −2, it has 3 S at 2.59 to 2.92 Å, 1 Sn at 3.00 Å and 1 Mg at 3.13 Å, where S had 1 Sn at 2.40 Å and 3 Mg at 2.62 to 2.74 Å (of which 2 Mg are now 3.37 to 3.59 Å away), and lies 0.9 Å off the site, and one Mg atom has moved 1.6 Å away from the defect's site. At a charge of 0, it has 4 S at 2.61 to 2.94 Å, where S had 1 Sn at 2.40 Å and 3 Mg at 2.62 to 2.74 Å (of which 3 Mg are now 3.31 to 3.43 Å away and 1 Sn is now 3.38 Å away), and lies 1.5 Å off the site, and one Mg atom has moved 1.3 Å away from the defect's site. At a charge of +1, with one unpaired electron and 68% of the atoms' spin on one Sn and two S, it has 4 S at 2.60 to 3.14 Å, where S had 1 Sn at 2.40 Å and 3 Mg at 2.62 to 2.74 Å (of which 3 Mg are now 3.40 to 3.47 Å away and 1 Sn is now 3.39 Å away), and lies 1.6 Å off the site, and one Mg atom has moved 1.3 Å away from the defect's site. At a charge of +2, it has 3 S at 2.57 to 2.80 Å, where S had 1 Sn at 2.40 Å and 3 Mg at 2.62 to 2.74 Å (of which 3 Mg are now 3.48 to 3.63 Å away and 1 Sn is now 3.46 Å away), and lies 1.6 Å off the site, and one Mg atom has moved 1.4 Å away from the defect's site. At a charge of +3, with one unpaired electron and 37% of the atoms' spin on one Sn, it has 3 S at 2.52 to 2.65 Å, where S had 1 Sn at 2.40 Å and 3 Mg at 2.62 to 2.74 Å (of which 3 Mg are now 3.37 to 3.87 Å away and 1 Sn is now 3.46 Å away), and lies 1.6 Å off the site, and one Mg atom has moved 2.0 Å away from the defect's site.", "With self-interaction taken out, the study in r²SCAN traps an electron 1.61 eV from the conduction-band bottom, at a charge of +1. Methods can differ by half an eV or more on such a carrier, even on one structure.", "That near the valence-band top, and at so high a charge, (+4/+3) may not lie in the gap at all, given the error of the correction for the cell's size.", "No charge more positive than +4 was calculated, though it may reach one, so a level may be missing. Only the nearest neighbours are listed, so longer bonds may be left out.", "The charge +1 is stable by only 0.02 eV, which is within this method's error, so it may not be stable at all. HSE06 often makes so wide a gap too narrow, by a few tenths of an eV or, in the widest, by over 2 eV, so levels may lie further from one edge or both than is given, and one just inside the true gap may be missed."], "on_the_method": {"known_error": "This sort of defect wasn't checked systematically, but donors' levels deeper than 0.1 eV were 0.3 eV from measured ones on average, and anion vacancies' 0.5 eV."}}, "run_times": {"this_property": ["Our DFT code, r²SCAN single point (28 atoms, 18 k-points): 11 s on 4 vCPUs (AMD EPYC).", "Our DFT code, HSE06 single point (28 atoms, 18 k-points): 98 s on 32 vCPUs (Intel Xeon).", "Our DFT code, r²SCAN single point with band energies (28 atoms, 32 k-points, bands at 4 k-points): 16 s on 4 vCPUs (AMD EPYC).", "Our DFT code, r²SCAN DFPT Γ-point phonons, permittivity and Born charges with their ground state (28 atoms, 24 k-points, further k-points of its own for the field's response): 2.8 min on 16 vCPUs (AMD EPYC).", "pydefect, finite-size charge corrections, 36 runs: 2 to 3 s each on 4 vCPUs, summing to 77 s.", "Its runs, timed or not, include those on the perfect crystal, and the semilocal search for the defect's structures."]}}